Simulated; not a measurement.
{"formula": "C4H8Cl3NO", "space_group": "Cc", "property": "refractive index and optical absorption", "method": {"name": "r²SCAN+rVV10 by independent particles, moved to HSE06's gap, without excitons, local fields, phonons or spin–orbit coupling", "program": "dft", "known_error": "In our tests on three crystals of molecules or rare-gas atoms the refractive index was 6 to 9% too high, partly because their relaxed cells are denser than the measured ones."}, "notes": ["Local fields, which are strong in a molecule or a molecular ion, would lower the index most along its bonds, and can halve the birefringence, though they hardly changed a carbonate's.", "The onsets rest on HSE06's gap, which is too narrow in such crystals, and leave out excitons, which lower a real edge and so take back much of that error, or reverse it. In our two tests, that gap lay 0.3 and 0.4 eV above the measured edge of absorption.", "Coordinates of k are in the reciprocal axes of the conventional cell.", "The remaining notes are on the crystal's structure and ground state.", "In a crystal of molecules, the gap in r²SCAN+rVV10 was typically 35 to 45% narrower than by G₀W₀ in our tests."], "values": {"refractive_index_at_long_wavelengths": 1.62, "electronic_permittivity": 2.62, "refractive_index_at_589_nm": 1.64, "refractive_index_at_589_nm_by_polarisation": {"at 54° from a": 1.56, "along b": 1.65, "at 36° from c": 1.7}, "birefringence_at_long_wavelengths": 0.126, "birefringence_at_589_nm": 0.134, "abbe_number": 49, "onset_of_direct_absorption_at_1_per_μm_eV": 5.42, "onset_above_band_gap_eV": 0.17, "onset_of_direct_absorption_at_10_per_μm_eV": 6.43, "direct_absorption_at_589_nm_per_μm": 0, "efficiency_of_an_ideal_solar_cell_0.5_μm_thick_by_direct_absorption_percent": 0.0}, "structure": {"cell": {"a": 8.118, "b": 8.568, "c": 12.263, "beta": 108.33}, "sites": [["C", "4a", 0, 0.0053, 0], ["C", "4a", 0.0108, 0.3049, 0.2221], ["C", "4a", 0.0207, 0.413, 0.7086], ["C", "4a", 0.3712, 0.0371, 0.8325], ["H", "4a", 0.0627, 0.0974, 0.0601], ["H", "4a", 0.0817, 0.4431, 0.6442], ["H", "4a", 0.1106, 0.3441, 0.7766], ["H", "4a", 0.2496, 0.0231, 0.2885], ["H", "4a", 0.3429, 0.1513, 0.8615], ["H", "4a", 0.4421, 0.0321, 0.4075], ["H", "4a", 0.4041, 0.1565, 0.1699], ["H", "4a", 0.4588, 0.2919, 0.7604], ["O", "4a", 0.0945, 0.2816, 0.1551], ["N", "4a", 0.4738, 0.055, 0.7558], ["Cl", "4a", 0.1523, 0.1465, 0.5068], ["Cl", "4a", 0.324, 0.4348, 0.0423], ["Cl", "4a", 0.425, 0.4125, 0.3605]], "relaxed_in": "r²SCAN+rVV10", "starting_structure": "a measured one from the Crystallography Open Database"}, "ground_state": {"method": "r²SCAN+rVV10", "program": "dft", "energy_above_hull_meV_per_atom": 285, "magnetic_order": "none"}, "notes_on_the_results": {"notes": ["Every transition is moved up by 1.21 eV, which makes the least direct gap 5.38 eV, as in HSE06. The band gap in HSE06 is 5.25 eV, and without phonons nothing is absorbed between the two.", "The transition across r²SCAN+rVV10's least direct gap, at the zone-boundary point k = (0.5, 0.5, −0.5), is weak: its Kane energy 2|p|²/m is 0.03 eV, as a mean over polarisations. The first transition at that point whose mean Kane energy is 1 eV or more lies 1.10 eV higher.", "Some polarisation reaches 1 per μm at 5.38 eV, and at 5.54 eV all of them do, a spread of 0.17 eV. The first polarisation lies perpendicular to the bc plane and the last along b, 90° apart.", "Up to 12 eV, the mean ε₂, smoothed by 0.1 eV, has peaks of 0.38 at 5.9 eV, 1.5 at 6.8 eV, 2.8 at 9.8 eV and 3.8 at 11.7 eV.", "The remaining notes are on the crystal's structure and ground state.", "Its volume ends 8% smaller than in the measured structure from which it began. The calculation leaves out thermal and zero-point expansion."]}, "run_times": {"this_property": ["HSE06 single point with band energies (34 atoms, 18 k-points, bands at 4 k-points): 26 s on 16 vCPUs (Intel Xeon).", "r²SCAN+rVV10 single point with independent-particle optics (34 atoms, 48 k-points, 148 bands, k·p interpolation between the k-points): 41 s on 16 vCPUs (Intel Xeon).", "r²SCAN+rVV10 single point with independent-particle optics (34 atoms, 48 k-points, 1 k-point for the optics, 55 empty bands): 25 s on 16 vCPUs (Intel Xeon).", "Together these used 25 vCPU-minutes."]}}